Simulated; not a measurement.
{"formula": "AgZnInTe3", "space_group": "Cm", "property": "point defect", "of": {"defect": "F on Te's site", "site": ["Te", "2a", 0.4945, 0, 0.2489]}, "method": {"name": "HSE06 supercell at one k-point, with the atoms held where r²SCAN+rVV10 left them after a search in PBEsol, and corrected for its size", "program": "VASP 6.6.1, with our DFT code for the band gap and the permittivities, and pydefect 0.10.1 for the correction", "known_error": "Twenty donors' levels were 0.13 eV from measured ones on average, but the eight deeper than 0.1 eV were 0.3 off and the worst 1.2."}, "notes": ["Charges from +1 to −1 were calculated, in a supercell of 48 atoms whose images lie 10.9 Å apart. There, at one mean-value k-point, away from Γ, VASP relaxed 13 defect structures with PBEsol, and then, with r²SCAN+rVV10, the best at each charge that the defect held. A relaxation stops, often at its first step in the second functional, once it is predicted to gain under 4 meV more in the first or 8 meV in the second, and that gain is counted. One that runs out of steps may have up to 50 meV left. The size correction (after Kumagai and Oba) uses a static permittivity of 11.3 to 12.0 by axis. Of three sites it is on the one that is lowest at a charge of +1, by 0.14 and 0.17 eV in PBEsol. Its other charges were started only there, and on another site its levels may differ.", "Only the nearest neighbours are listed, so longer bonds may be left out.", "The remaining notes are on the crystal's structure and ground state.", "r²SCAN+rVV10 puts Cu's and Ag's filled d levels too high, so such a compound's gap is typically 0.6 to 1.1 eV too narrow, and can close.", "With spin–orbit coupling a gap in r²SCAN+rVV10 is usually too narrow, so it needn't be nearer the real one than the gap without."], "values": {"host_band_gap_eV": 1.02, "stable_charges": [1, -1], "transition_levels": [{"charges": "+1/-1", "above_valence_band_eV": 0.72, "below_conduction_band_eV": 0.3}]}, "structure": {"cell": {"a": 14.823, "b": 4.45, "c": 6.367, "beta": 115.52}, "sites": [["Ag", "2a", 0, 0, 0], ["Zn", "2a", 0.3389, 0, 0.3382], ["In", "2a", 0.6688, 0, 0.6552], ["Te", "2a", 0.1746, 0, 0.9364], ["Te", "2a", 0.4945, 0, 0.2489], ["Te", "2a", 0.8377, 0, 0.5656]], "relaxed_in": "r²SCAN+rVV10", "starting_structure": "a calculated one, made by putting other elements into a structure from the Materials Project or the Crystallography Open Database and relaxing it with the learned potential PET-OMat"}, "ground_state": {"method": "r²SCAN+rVV10", "program": "our DFT code", "energy_above_hull_meV_per_atom": 14, "magnetic_order": "none"}, "notes_on_the_results": {"notes": ["VASP then ran HSE06 on four of the defect's structures and on the perfect cell, with the atoms held. Those are the states that were stable in r²SCAN or might become so, and the hybrid hasn't tested any other charge. The valence-band top is the perfect cell's highest level, moved by r²SCAN's step from its k-point to the true top, and the gap of 1.0 eV is HSE06's by our DFT code. These values leave out spin–orbit coupling, which narrows the ground state's gap by 0.12 eV.", "As the Fermi level rises through the gap, the defect's charge goes from +1 to −1. (+1/−1) lies 0.72 eV above the valence-band top and 0.30 eV below the conduction-band bottom. It takes more than one electron at once (negative U), and there the charge 0 lies 0.21 eV higher.", "Counting from the valence-band top, the study from r²SCAN+rVV10's energies, in the same gap, has (+1/−1) at 0.52 eV.", "At a charge of +1, it has 1 Zn at 2.03 Å and 1 In at 2.16 Å, where Te had 1 Zn at 2.60 Å, 2 Ag at 2.75 Å and 1 In at 2.76 Å (of which 2 Ag are now 4.04 Å away), and lies 1.1 Å off the site. At a charge of −1, it has 1 Zn at 1.92 Å, 1 In at 2.63 Å and 2 Ag at 2.69 Å, where Te had 1 Zn at 2.60 Å, 2 Ag at 2.75 Å and 1 In at 2.76 Å, and lies 1.0 Å off the site, and one In atom has moved 1.2 Å towards the defect's site."]}, "run_times": {"this_property": ["Our DFT code, r²SCAN single point, 2 runs (6 atoms): 9 s (48 k-points) and 20 s (192 k-points) on 4 vCPUs (AMD EPYC).", "Our DFT code, r²SCAN single point with band energies (6 atoms, 135 k-points, bands at 164 k-points): 15 s on 16 vCPUs (AMD EPYC).", "Our DFT code, r²SCAN single point with band energies, 2 runs (6 atoms, 135 k-points): 21 s (bands at 16 k-points) and 30 s (bands at 4 k-points) on 4 vCPUs (AMD EPYC).", "Our DFT code, HSE06 single point with band energies (6 atoms, 72 k-points, bands at 1 k-point): 72 s on 16 vCPUs (AMD EPYC).", "Our DFT code, HSE06 single point (6 atoms, 72 k-points): 63 s on 16 vCPUs (AMD EPYC).", "Our DFT code, r²SCAN DFPT Γ-point phonons, permittivity and Born charges with their ground state (6 atoms, 192 k-points, further k-points of its own for the field's response): 1.7 min on 16 vCPUs (AMD EPYC).", "pydefect, finite-size charge corrections, 18 runs: 2 to 3 s each on 4 vCPUs (AMD EPYC), summing to 41 s.", "Its runs, timed or not, include those on the perfect crystal, and the semilocal search for the defect's structures."]}}